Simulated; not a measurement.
{"formula": "Sc2TiNi9", "space_group": "P4/mmm", "property": "magnetic ground state among collinear orders", "method": {"name": "r²SCAN", "program": "dft", "known_error": "On metals of V to Ni other than oxides and halides in our tests, it told rightly whether a magnet has a net moment or is an antiferromagnet in 82 of 96, made strong magnets' net moments 14% too large on average, and gave moments to 13 of 22 that have no magnetic order. Its competing phases and elements may have used any of our builds. Put on one zero, their energies agreed within 0.13 meV per atom in nine of ten, but about one magnetic run in fifty ended in another state."}, "notes": ["The moments are spins alone, and a site's is that within a sphere whose radius is about 0.4 of its atom's shortest bond.", "A label such as Ni1 counts that element's sites, in the structure's order.", "Moments that are too large can reverse the polarisation's sign, as they do in iron.", "In our tests r²SCAN made most magnetic metals' net moments too large, a few by over half. A weak moment can be several times too large, and even a large one may not be real."], "caution": "Some of these results are doubtful; see the notes after them.", "values": {"magnetic_order": "ferromagnetic", "kind_of_order_is_decided_in_this_method": false, "net_moment_μB_per_formula_unit": 1.13, "magnetisation_T": 0.092, "site_moments_μB": {"Sc": -0.06, "Ti": -0.1, "Ni1": 0.17, "Ni2": 0.26, "Ni3": 0.22, "Ni4": 0.15}, "spin_polarisation_at_fermi_level_percent": -82, "list_of_orders": [{"order": "parallel spins (0.2 μB on only 5/9 of the Ni)", "energy_meV_per_magnetic_atom": 0}, {"order": "spins opposed in all of the Ni3–Ni3 pairs at 7.17 Å (0.2 μB on only 4/9 of the Ni)", "energy_meV_per_magnetic_atom": 1.7}, {"order": "no moments", "energy_meV_per_magnetic_atom": 4.6}]}, "structure": {"cell": {"a": 3.64, "c": 10.89}, "sites": [["Sc", "2g", 0, 0, 0.3312], ["Ti", "1a", 0, 0, 0], ["Ni", "1c", 0.5, 0.5, 0], ["Ni", "2e", 0, 0.5, 0.5], ["Ni", "2h", 0.5, 0.5, 0.329], ["Ni", "4i", 0, 0.5, 0.1581]], "relaxed_in": "r²SCAN", "starting_structure": "a calculated one from the Alexandria database"}, "ground_state": {"method": "r²SCAN", "program": "dft", "energy_above_hull_meV_per_atom": 24}, "notes_on_the_results": {"notes": ["By their coarse meshes of k-points, the list's energies can be several meV off.", "The polarisation is averaged over about 0.1 eV, and is negative since it favours the minority spin.", "The magnetic order is undecided, since the lowest states are too close to rank with confidence. One of them has opposed spins and no net moment, and the values are for another. DFT often gives a metal weak moments that the real one lacks, so this one's may not be real.", "This is the lowest state found from eight collinear starts. The list's distances and energies, per Ni, are from rougher runs with fewer k-points, on the structure relaxed from parallel spins. With the full k-points, and relaxed only where that promised a gain, the best other state lies 2.4 meV per Ni higher."]}}